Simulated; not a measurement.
{"formula": "SnO2", "space_group": "I4/m", "property": "Bader charges", "method": {"name": "r²SCAN, with Bader's analysis of the density", "program": "our DFT code", "known_error": "In our tests on over 100 crystals, our DFT code's and VASP's mean charges of an element differed by 0.01 e in the median, and by about 0.3 e at most, in perchlorates, where our DFT code's match a calculation with all the electrons."}, "notes": ["A Bader charge is not an oxidation state: in a salt it's usually smaller, and in an alloy it also counts how the atoms share the space.", "Our own script averages the atoms' charges, and gives any maximum of the density on a bond between two like atoms of a non-metal or metalloid to those atoms.", "The values leave out spin–orbit coupling.", "The remaining notes are on the crystal's structure and ground state.", "The gap in r²SCAN is typically 20 to 30% too narrow, by our tests."], "values": {"mean_charges_e": {"Sn": 2.58, "O": -1.29}, "mean_basin_volumes_Å3": {"Sn": 10.3, "O": 15.1}}, "structure": {"cell": {"a": 10.655, "c": 3.19}, "sites": [["Sn", "8h", 0.1505, 0.334, 0], ["O", "8h", 0.0412, 0.6599, 0], ["O", "8h", 0.2903, 0.6566, 0]], "relaxed_in": "r²SCAN", "starting_structure": "a calculated one from the Materials Project"}, "ground_state": {"method": "r²SCAN", "program": "our DFT code", "energy_above_hull_meV_per_atom": 107, "magnetic_order": "none"}, "notes_on_the_results": {"notes": ["The basins leave out 11% of the cell, where the density is under 0.001 electrons per bohr³.", "The remaining notes are on the crystal's structure and ground state.", "The crystal lies 107 meV per atom above another structure of this formula, one from the Materials Project in space group P4_2/mnm."]}, "run_times": {"this_property": ["Our DFT code, r²SCAN single point with Bader charges (12 atoms, 324 k-points): 33 s on 4 vCPUs (Intel Xeon)."]}}